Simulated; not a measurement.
{"case": "Cl as an interstitial at the interface of NiSi(100) on Si(111)", "method": "The results below are calculated by density functional theory, and not measured. Each follows the name of its functional. The learned potential PET-MAD relaxed 302 starting structures. From its lowest, the roomiest holes and displacements of the best, r²SCAN in our DFT code (PAW, 500 eV, Gaussian smearing of 0.1 eV) relaxed 40 to 0.02 eV/Å on a shifted 3×2 k-mesh, and gave the listed sites' values on 6×4. The slab has a dipole correction. Its two ends are held, at the distance that PET-MAD's relaxation or else the clean cell gave, unless r²SCAN's stress across it was over 0.3 GPa and so reset that. HSE06, also in our DFT code, ran on the whole cell at r²SCAN's structures. Its value is its difference from r²SCAN on 3×2, added to r²SCAN's. Taking that on 2×1 instead moves the energies and shifts that are given by up to 0.12 eV. For 5 of HSE06's sites our DFT code warned that a state with a gap or unpaired electrons might lie lower, which wasn't pursued. Band edges are the bulk crystal's in the same functional, placed in the cell by the potential at its atoms. For the lower density, only each region's lowest site, and any undistorted rival of a distorted one, were relaxed again by r²SCAN in a wider cell, with spin where they had it and values on 3×3. The meshes leave a change of under about 0.03 eV between the densities unresolved. A site has spin only where a moment is given. Nothing has spin–orbit coupling.", "check_against_measurements": "This method failed its check against measurements: r²SCAN missed 14 segregation and partition energies at silicides and germanides by 0.46 eV (root mean square), against 0.28 eV for guessing zero, though nearly all of those rest on one study each and about half weren't at equilibrium. Its shifts at the lowest site missed 22 measured changes in the effective barrier, mostly at unknown densities of dopant, by 0.26 eV, against 0.29 eV for guessing no change, and had the right sign for only 11 of the 15 that were 0.1 eV or more. No measurement tested the segregation energy from the semiconductor's interior, which site is lowest, the barriers themselves, or any value in HSE06 or at the lower density.", "numerical_checks": "In 24 cases at contacts, r²SCAN single points in VASP came within 0.08 eV of our DFT code's for one segregation energy each and any shift, and a finer k-mesh moved those by up to 0.04 eV. A longer search found no lower site for that energy but for a form of Se in Si that only a dense sheet can take. A slab thinner by a fifth moved four dopants' energies at one contact by up to 0.07 eV from the semiconductor's interior and 0.13 eV from the metal's.", "limits": "This is one ordered interface at 0 K, with one dopant atom in each cell. It has no steps, dislocations, vacancies, clusters or second phases, which can dominate a real sample, and nothing tests whether so much of the dopant would dissolve.", "interface": "Calculated figures here are r²SCAN's, unless another method is named. NiSi (MnP type, space group Pnma, with a = 5.11, b = 3.35 and c = 5.57 Å before straining) is laid with its (100) face on Si(111), and its [0 0 1] direction along the semiconductor's [1 −1 0]. The semiconductor has r²SCAN's own lattice, and the contact is strained to fit it, by +3.7% along that direction and −0.4% across it. That leaves it under a mean tension of 3.4 GPa, which a relaxed film lacks. That stress lowers a dopant's energy inside the contact by about 0.11 eV for each 5 Å³ that it adds, and does the opposite for one that shrinks the crystal. This orientation was picked because it fits a small cell, and needn't be the one in which a real film grows. The Si ends in a plane of 4 Si (a whole one has 6). The next plane has 6 Ni, and the one over it 4 Si. The bonds from the semiconductor to the contact, up to 1.2 times the sum of the covalent radii, are 22 Si–Ni of 2.15 to 2.81 Å and 8 Si–Si of 2.48 to 2.66 Å. The slab has 29 Å of the semiconductor under 15 Å of the contact. The contact's far face is held on the strained crystal's sites, and is bare. Hydrogen closes every bond of the semiconductor's far face. The learned potential PET-MAD searched over where each crystal ends and how the two lie, with single atoms of Ni and Si added or removed, and r²SCAN relaxed 10 of its lowest structures. The lowest of those was taken. Short anneals with that potential then found no lower arrangement of the same atoms. The search may have missed a lower structure, and kept only abrupt ones, so any mixing or further reaction of the two crystals is left out. The structure wasn't compared with a measured one.", "definitions": "The segregation energy is that of the cell with Cl on the lowest site found at the interface, less that with it on the lowest found in one side's interior, both as an interstitial. It is negative where the dopant prefers the interface, which reaches from about 2.2 Å under the boundary to 3.5 Å over it. The boundary is the height at which Si, below, meets NiSi. The energies in sites count from that lowest site at the interface. Every cell is neutral and has one dopant, so in an interior too the dopants form a sheet. Its carriers can pass to the other side, 1 to 2 nm away, so that reference isn't a bulk crystal's at a set Fermi level. The shift is the doped cell's barrier for electrons less the clean cell's, from the electrostatic potential at the deep atoms of each side, so that it includes any band bending in the first 1 to 2 nm. The barrier for holes changes by as much the other way. A barrier lies between the Fermi level and a band edge of bulk Si, and is negative where the Fermi level is in that band. Cl was also tried in place of Ni or Si, with DFT only where the potential put that near the lowest. Sites that replace different atoms are compared at the chemical potentials that the crystals Si and NiSi set.", "warnings": ["In r²SCAN the fit leaves NiSi under a mean tension of 3.4 GPa, which can move a misfitting dopant's energy there by tenths of an eV from a relaxed film's.", "Some of these results are doubtful; see the notes after them."], "dopant_density_in_1e14_per_cm2": 1.3, "segregation_energy_eV": {"from the interior of Si": {"r2SCAN": -1.41, "HSE06": -1.44}, "from the interior of NiSi": {"r2SCAN": -3.44, "HSE06": -3.38}}, "electron_barrier_shift_eV": {"r2SCAN": 0.15, "HSE06": 0.16}, "lowest_site_at_the_interface": {"relaxed_in": "r2SCAN", "place": "the interface", "sort": "as an interstitial", "height_over_the_boundary_A": -1.4, "neighbours": "1 Si at 2.16 Å and 1 Ni at 2.22 Å", "an_atom_beside_it_bonds_to_one_beside_its_copy_in_the_next_cell": true, "largest_move_of_another_atom_A": 1.7}, "partition_energy_eV": {"inside NiSi less inside Si": {"r2SCAN": 2.03, "HSE06": 1.94}}, "barriers_eV": {"r2SCAN": {"clean": {"for electrons": 0.28, "for holes": 0.49}, "doped": {"for electrons": 0.43, "for holes": 0.34}}, "HSE06": {"clean": {"for electrons": 0.46, "for holes": 0.69}, "doped": {"for electrons": 0.62, "for holes": 0.53}}}, "at_a_lower_density_in_r2SCAN": {"dopant_density_in_1e14_per_cm2": 0.65, "segregation_energy_eV": {"from the interior of Si": -1.41, "from the interior of NiSi": -3.32}, "electron_barrier_shift_eV": 0.08, "neighbours_at_the_interface": "1 Si at 2.14 Å and 1 Ni at 2.19 Å"}, "over_all_sorts_of_site_in_r2SCAN": {"lowest_sort": {"at the interface": "in place of Si", "inside Si": "as an interstitial", "inside NiSi": "in place of Si"}, "segregation_energy_eV": {"from the interior of Si": -2.07, "from the interior of NiSi": -2.01}, "electron_barrier_shift_eV": 0.1}, "sites": [{"relaxed_in": "r2SCAN", "place": "the interior of Si", "sort": "as an interstitial", "height_over_the_boundary_A": -17.1, "neighbours": "2 Si at 2.15 to 2.18 Å", "largest_move_of_another_atom_A": 0.8, "counts_as_the_interface": false, "energy_eV": {"r2SCAN": 1.52}, "raises_the_upper_ends_levels_against_the_lowers_by_eV": {"r2SCAN": 0.39}}, {"relaxed_in": "r2SCAN", "place": "the interior of Si", "sort": "as an interstitial", "height_over_the_boundary_A": -14.7, "neighbours": "2 Si at 2.17 Å", "largest_move_of_another_atom_A": 0.8, "counts_as_the_interface": false, "energy_eV": {"r2SCAN": 1.41, "HSE06": 1.44}, "raises_the_upper_ends_levels_against_the_lowers_by_eV": {"r2SCAN": 0.34}}, {"relaxed_in": "r2SCAN", "place": "the interface", "sort": "as an interstitial", "height_over_the_boundary_A": -1.5, "neighbours": "1 Si at 2.22 Å and 1 Ni at 2.23 Å", "largest_move_of_another_atom_A": 1.4, "counts_as_the_interface": true, "energy_eV": {"r2SCAN": 0.13}, "electron_barrier_shift_eV": {"r2SCAN": 0.09}}, {"relaxed_in": "r2SCAN", "place": "the interface", "sort": "as an interstitial", "height_over_the_boundary_A": -1.4, "neighbours": "1 Si at 2.14 Å and 1 Ni at 2.20 Å", "largest_move_of_another_atom_A": 1.1, "counts_as_the_interface": true, "energy_eV": {"r2SCAN": 0.13}, "electron_barrier_shift_eV": {"r2SCAN": -0.01}}, {"relaxed_in": "r2SCAN", "place": "the interface", "sort": "as an interstitial", "height_over_the_boundary_A": -1.4, "neighbours": "1 Si at 2.16 Å and 1 Ni at 2.22 Å", "an_atom_beside_it_bonds_to_one_beside_its_copy_in_the_next_cell": true, "largest_move_of_another_atom_A": 1.7, "counts_as_the_interface": true, "energy_eV": {"r2SCAN": 0.0, "HSE06": 0.0}, "electron_barrier_shift_eV": {"r2SCAN": 0.15, "HSE06": 0.16}}, {"relaxed_in": "r2SCAN", "place": "the interface", "sort": "as an interstitial", "height_over_the_boundary_A": -1.3, "neighbours": "1 Si at 2.18 Å and 1 Ni at 2.22 Å", "an_atom_beside_it_bonds_to_one_beside_its_copy_in_the_next_cell": true, "largest_move_of_another_atom_A": 1.6, "counts_as_the_interface": true, "energy_eV": {"r2SCAN": 0.09, "HSE06": 0.14}, "electron_barrier_shift_eV": {"r2SCAN": null, "HSE06": null}}, {"relaxed_in": "r2SCAN", "place": "the first atomic layer of Si", "sort": "in place of Si", "height_over_the_boundary_A": -1.2, "neighbours": "1 Si at 2.18 Å", "replaces_atom": 109, "moved_off_that_site_A": 0.9, "counts_as_the_interface": true, "energy_eV": {"r2SCAN": -0.66, "HSE06": -0.62}, "electron_barrier_shift_eV": {"r2SCAN": 0.1, "HSE06": 0.08}}, {"relaxed_in": "r2SCAN", "place": "the first atomic layer of Si", "sort": "in place of Si", "height_over_the_boundary_A": -1.0, "neighbours": "1 Si at 2.27 Å and 1 Ni at 2.46 Å", "replaces_atom": 109, "moved_off_that_site_A": 0.6, "counts_as_the_interface": true, "energy_eV": {"r2SCAN": -0.63}, "electron_barrier_shift_eV": {"r2SCAN": 0.05}}, {"relaxed_in": "r2SCAN", "place": "the interior of NiSi", "sort": "as an interstitial", "height_over_the_boundary_A": 8.8, "neighbours": "3 Ni at 2.13 to 2.19 Å", "largest_move_of_another_atom_A": 1.5, "counts_as_the_interface": false, "energy_eV": {"r2SCAN": 3.44, "HSE06": 3.38}}, {"relaxed_in": "r2SCAN", "place": "the interior of NiSi", "sort": "in place of Si", "height_over_the_boundary_A": 9.4, "neighbours": "6 Ni at 2.23 to 2.63 Å", "replaces_atom": 168, "counts_as_the_interface": false, "energy_eV": {"r2SCAN": 1.35}}], "change_in_an_electrons_potential_energy": {"about": "In r²SCAN, with the dopant on that lowest site: the median over the other atoms in slices of 4 Å, against the deep atoms of Si.", "height_over_the_boundary_A": [-29, -26, -23, -19, -14, -10, -6, -2, 2, 6, 10, 14], "eV": [0.0, 0.0, 0.0, 0.0, 0.0, 0.0, -0.03, -0.05, -0.1, -0.14, -0.15, -0.15]}, "why_null": ["For a shift in sites: a site's form may exist only in a dense sheet, and no wider cell bore it out."], "structures": {"about": "Cartesian positions in Å, both relaxed in r²SCAN. The doped one has the lowest site at the interface, and began from PET-MAD's relaxed structure. Atoms count from 1.", "cell": [[0.0, 6.6678, 0.0], [-11.5489, 0.0, 0.0], [0.0, 0.0, 59.4635]], "boundary_z": 37.25, "held_atoms": [1, 2, 8, 9, 15, 16, 22, 23, 29, 30, 36, 37, 43, 44, 45, 46, 47, 48, 172, 176, 177, 178, 188, 192, 193, 194, 204, 208, 209, 210, 220, 224, 225, 226], "clean": ["Si -1.926 3.336 7.995", "Si -0.001 4.447 8.755", "Si 0.000 4.446 11.110", "Si -9.624 5.557 11.896", "Si -9.624 5.556 14.252", "Si -7.699 -0.001 15.038", "Si -7.698 -0.002 17.395", "Si -3.851 0.001 7.995", "Si -1.926 1.113 8.755", "Si -1.925 1.112 11.109", "Si 0.000 2.223 11.896", "Si 0.001 2.222 14.252", "Si -9.623 3.333 15.038", "Si -9.623 3.333 17.395", "Si -9.625 3.336 7.995", "Si -7.700 4.447 8.755", "Si -7.699 4.446 11.110", "Si -5.774 5.557 11.896", "Si -5.774 5.556 14.252", "Si -3.849 -0.001 15.038", "Si -3.848 -0.001 17.395", "Si -0.001 0.001 7.995", "Si -9.625 1.113 8.754", "Si -9.624 1.112 11.109", "Si -7.699 2.223 11.896", "Si -7.699 2.222 14.253", "Si -5.774 3.333 15.038", "Si -5.773 3.333 17.395", "Si -5.776 3.336 7.995", "Si -3.851 4.446 8.755", "Si -3.850 4.446 11.110", "Si -1.925 5.557 11.896", "Si -1.924 5.556 14.253", "Si 0.001 -0.001 15.039", "Si 0.001 -0.001 17.396", "Si -7.700 0.001 7.995", "Si -5.776 1.113 8.754", "Si -5.775 1.112 11.109", "Si -3.850 2.223 11.896", "Si -3.849 2.222 14.252", "Si -1.924 3.333 15.038", "Si -1.923 3.332 17.395", "H -1.925 3.336 6.500", "H -3.851 0.001 6.500", "H -9.625 3.336 6.500", "H -0.001 0.001 6.500", "H -5.775 3.336 6.500", "H -7.700 0.001 6.500", "Si -5.773 1.109 18.181", "Si -5.772 1.109 20.538", "Si -3.848 2.220 21.323", "Si -3.848 2.220 23.680", "Si -1.922 3.327 24.465", "Si -1.921 3.324 26.821", "Si 0.000 4.438 27.602", "Si -0.004 4.434 29.955", "Si -9.640 5.555 30.729", "Si -7.698 4.443 18.182", "Si -7.697 4.443 20.540", "Si -5.771 5.554 21.324", "Si -5.770 5.553 23.682", "Si -3.845 -0.002 24.468", "Si -3.843 -0.001 26.825", "Si -1.919 1.106 27.626", "Si -1.918 1.105 29.992", "Si -11.525 2.216 30.754", "Si -1.923 1.110 18.182", "Si -1.922 1.109 20.540", "Si 0.003 2.220 21.324", "Si 0.005 2.219 23.682", "Si -9.619 3.332 24.468", "Si -9.617 3.333 26.825", "Si -7.693 4.440 27.626", "Si -7.692 4.438 29.992", "Si -5.751 5.550 30.754", "Si -3.848 4.444 18.181", "Si -3.847 4.443 20.538", "Si -1.922 5.553 21.325", "Si -1.921 5.552 23.683", "Si 0.003 -0.003 24.470", "Si 0.004 -0.003 26.828", "Si -9.615 1.109 27.602", "Si -9.611 1.109 29.956", "Si -7.690 2.209 30.774", "Si -9.622 1.110 18.181", "Si -9.621 1.109 20.538", "Si -7.697 2.220 21.325", "Si -7.696 2.219 23.683", "Si -5.772 3.331 24.470", "Si -5.771 3.331 26.828", "Si -3.840 4.443 27.602", "Si -3.836 4.443 29.956", "Si -1.916 5.542 30.774", "Si 0.001 4.443 18.181", "Si 0.002 4.443 20.538", "Si -9.623 5.554 21.323", "Si -9.622 5.554 23.680", "Si -7.696 6.661 24.465", "Si -7.695 6.658 26.821", "Si -5.774 1.105 27.602", "Si -5.779 1.100 29.955", "Si -3.865 2.221 30.729", "Si -5.723 5.563 33.114", "Si -3.809 0.041 33.926", "Si -3.752 0.102 36.298", "Si -1.905 5.570 33.146", "Si -11.536 0.029 33.949", "Si -0.270 6.629 36.321", "Si -9.557 1.092 36.722", "Si -3.871 2.226 33.078", "Si -1.921 3.293 33.814", "Si -2.035 2.797 36.078", "Si -0.111 4.288 36.748", "Ni -4.299 2.377 37.747", "Ni -4.572 5.535 40.180", "Ni -4.883 6.060 42.744", "Ni -4.939 2.685 40.264", "Si -5.640 4.165 38.643", "Si -2.778 2.322 39.476", "Si -3.789 4.122 41.840", "Si -6.638 5.790 41.185", "Ni -4.554 2.147 42.814", "Ni -7.732 4.339 37.552", "Ni -7.701 0.414 38.001", "Ni -7.431 3.785 40.186", "Ni -7.772 4.379 42.744", "Ni -7.734 1.077 40.351", "Si -8.592 2.424 38.637", "Si -5.672 0.736 39.204", "Si -6.658 2.459 41.898", "Si -9.557 4.107 41.176", "Ni -7.460 0.475 42.821", "Si -11.497 2.229 33.114", "Si -9.583 3.375 33.926", "Si -9.526 3.436 36.298", "Si -7.679 2.236 33.146", "Si -5.762 3.363 33.949", "Si -6.045 3.295 36.321", "Si -3.783 4.426 36.722", "Si -9.645 5.560 33.078", "Si -7.696 6.626 33.814", "Si -7.810 6.131 36.078", "Si -5.885 0.954 36.748", "Ni -10.074 5.711 37.747", "Ni -10.347 2.201 40.180", "Ni -10.658 2.727 42.744", "Ni -10.714 6.019 40.264", "Si -11.414 0.832 38.643", "Si -8.553 5.656 39.475", "Si -9.564 0.789 41.840", "Si -0.864 2.457 41.185", "Ni -10.329 5.480 42.814", "Ni -1.957 1.005 37.552", "Ni -1.926 3.748 38.001", "Ni -1.656 0.451 40.186", "Ni -1.997 1.046 42.744", "Ni -1.960 4.411 40.351", "Si -2.818 5.757 38.637", "Si -11.446 4.070 39.204", "Si -0.883 5.793 41.898", "Si -3.782 0.774 41.176", "Ni -1.685 3.809 42.821", "Ni -7.444 3.816 45.297", "Ni -7.772 4.391 47.810", "Ni -7.776 1.056 45.346", "Si -8.560 2.419 43.704", "Si -5.678 0.750 44.392", "Si -6.656 2.450 46.931", "Si -9.545 4.122 46.233", "Ni -7.448 0.480 47.877", "Ni -7.434 3.799 50.319", "Ni -7.769 4.382 52.898", "Ni -7.778 1.063 50.393", "Si -8.561 2.415 48.752", "Si -5.670 0.744 49.481", "Si -6.653 2.451 52.013", "Si -9.540 4.118 51.316", "Ni -7.439 0.478 52.964", "Ni -4.559 5.482 45.276", "Ni -4.886 6.061 47.808", "Ni -4.886 2.722 45.352", "Si -5.673 4.082 43.699", "Si -2.786 2.410 44.392", "Si -3.771 4.124 46.928", "Si -6.659 5.791 46.233", "Ni -4.556 2.151 47.876", "Ni -4.547 5.467 50.323", "Ni -4.881 6.049 52.898", "Ni -4.890 2.730 50.392", "Si -5.669 4.084 48.750", "Si -2.783 2.410 49.483", "Si -3.766 4.118 52.013", "Si -6.653 5.785 51.316", "Ni -4.552 2.145 52.964", "Ni -10.333 2.148 45.276", "Ni -10.661 2.727 47.808", "Ni -10.661 6.056 45.352", "Si -11.448 0.748 43.699", "Si -8.561 5.744 44.392", "Si -9.546 0.790 46.928", "Si -0.884 2.457 46.233", "Ni -10.331 5.485 47.876", "Ni -10.322 2.133 50.323", "Ni -10.656 2.715 52.898", "Ni -10.665 6.064 50.392", "Si -11.443 0.750 48.750", "Si -8.557 5.744 49.483", "Si -9.540 0.784 52.013", "Si -0.879 2.451 51.316", "Ni -10.326 5.479 52.964", "Ni -1.670 0.482 45.297", "Ni -1.997 1.058 47.810", "Ni -2.001 4.390 45.346", "Si -2.786 5.753 43.704", "Si -11.452 4.084 44.392", "Si -0.882 5.784 46.931", "Si -3.770 0.788 46.233", "Ni -1.674 3.814 47.878", "Ni -1.659 0.465 50.319", "Ni -1.994 1.048 52.898", "Ni -2.004 4.397 50.393", "Si -2.786 5.749 48.752", "Si -11.445 4.078 49.481", "Si -0.879 5.785 52.013", "Si -3.766 0.784 51.316", "Ni -1.665 3.812 52.964"], "doped": ["Si -1.926 3.336 7.775", "Si -0.001 4.447 8.535", "Si 0.024 4.451 10.890", "Si -9.597 5.562 11.677", "Si -9.576 5.565 14.034", "Si -7.649 0.009 14.821", "Si -7.629 0.012 17.179", "Si -3.851 0.001 7.775", "Si -1.926 1.113 8.534", "Si -1.901 1.117 10.890", "Si 0.027 2.228 11.677", "Si 0.048 2.232 14.035", "Si -9.574 3.343 14.822", "Si -9.553 3.347 17.181", "Si -9.625 3.336 7.775", "Si -7.700 4.447 8.535", "Si -7.675 4.451 10.890", "Si -5.747 5.562 11.677", "Si -5.727 5.566 14.035", "Si -3.799 0.009 14.821", "Si -3.778 0.012 17.179", "Si -0.001 0.001 7.775", "Si -9.625 1.113 8.534", "Si -9.600 1.117 10.890", "Si -7.672 2.228 11.678", "Si -7.652 2.232 14.035", "Si -5.724 3.343 14.822", "Si -5.704 3.347 17.181", "Si -5.775 3.336 7.775", "Si -3.851 4.446 8.535", "Si -3.825 4.451 10.890", "Si -1.898 5.563 11.677", "Si -1.877 5.566 14.034", "Si 0.051 0.009 14.821", "Si 0.071 0.012 17.178", "Si -7.700 0.001 7.775", "Si -5.776 1.113 8.534", "Si -5.750 1.117 10.890", "Si -3.823 2.228 11.678", "Si -3.802 2.232 14.035", "Si -1.874 3.344 14.822", "Si -1.853 3.348 17.180", "H -1.925 3.336 6.280", "H -3.851 0.001 6.280", "H -9.625 3.336 6.280", "H -0.001 0.001 6.280", "H -5.775 3.336 6.280", "H -7.700 0.001 6.280", "Si -5.701 1.123 17.965", "Si -5.680 1.126 20.322", "Si -3.751 2.236 21.105", "Si -3.730 2.237 23.461", "Si -1.807 3.358 24.242", "Si -1.790 3.366 26.594", "Si 0.139 4.466 27.385", "Si 0.150 4.470 29.737", "Si -9.432 5.556 30.440", "Si -7.626 4.458 17.969", "Si -7.605 4.461 20.329", "Si -5.677 5.572 21.114", "Si -5.655 5.574 23.473", "Si -3.730 0.020 24.265", "Si -3.711 0.023 26.628", "Si -1.790 1.160 27.401", "Si -1.779 1.184 29.759", "Si -11.371 2.252 30.549", "Si -1.850 1.124 17.964", "Si -1.828 1.128 20.320", "Si 0.099 2.239 21.112", "Si 0.120 2.244 23.470", "Si -9.499 3.356 24.256", "Si -9.475 3.361 26.613", "Si -7.531 4.452 27.399", "Si -7.492 4.443 29.758", "Si -5.587 5.579 30.598", "Si -3.776 4.458 17.967", "Si -3.755 4.461 20.326", "Si -1.828 5.576 21.111", "Si -1.808 5.582 23.469", "Si 0.119 0.024 24.265", "Si 0.136 0.032 26.627", "Si -9.473 1.139 27.397", "Si -9.450 1.140 29.752", "Si -7.530 2.228 30.595", "Si -9.550 1.124 17.965", "Si -9.530 1.127 20.323", "Si -7.602 2.236 21.110", "Si -7.582 2.237 23.468", "Si -5.651 3.345 24.245", "Si -5.627 3.340 26.598", "Si -3.716 4.459 27.396", "Si -3.702 4.460 29.754", "Si -1.788 5.620 30.460", "Si 0.074 4.459 17.968", "Si 0.095 4.463 20.328", "Si -9.527 5.575 21.116", "Si -9.506 5.580 23.477", "Si -7.574 6.685 24.266", "Si -7.550 6.684 26.628", "Si -5.628 1.132 27.428", "Si -5.606 1.132 29.799", "Si -3.703 2.262 30.627", "Si -5.530 5.597 32.983", "Si -3.624 0.078 33.870", "Si -3.846 0.077 36.314", "Si -1.771 5.649 32.787", "Si -11.279 -0.068 33.472", "Si -0.035 6.149 35.746", "Si -9.443 1.043 36.665", "Si -3.699 2.282 33.026", "Si -1.719 3.439 33.566", "Si -1.706 4.457 35.653", "Si 0.166 3.966 36.959", "Ni -4.396 2.403 37.760", "Ni -4.586 5.515 40.148", "Ni -4.929 6.046 42.726", "Ni -4.987 2.683 40.273", "Si -5.740 4.141 38.664", "Si -2.831 2.369 39.434", "Si -3.821 4.115 41.829", "Si -6.683 5.768 41.135", "Ni -4.598 2.140 42.808", "Ni -7.728 4.346 37.464", "Ni -7.674 0.349 37.955", "Ni -7.533 3.758 40.151", "Ni -7.796 4.384 42.738", "Ni -7.771 1.049 40.318", "Si -8.590 2.383 38.572", "Si -5.687 0.726 39.166", "Si -6.706 2.453 41.872", "Si -9.593 4.134 41.182", "Ni -7.476 0.464 42.804", "Si -11.333 2.240 32.913", "Si -9.426 3.366 33.725", "Si -9.350 3.309 36.114", "Si -7.514 2.234 32.978", "Si -5.635 3.397 33.837", "Si -6.025 3.325 36.224", "Si -3.815 4.397 36.726", "Si -9.371 5.509 32.760", "Si -7.519 6.626 33.673", "Si -7.723 6.134 35.961", "Si -5.928 1.008 36.680", "Ni -10.330 5.909 37.670", "Ni -10.332 2.203 40.202", "Ni -10.683 2.723 42.743", "Ni -10.736 6.048 40.289", "Si -11.529 0.871 38.721", "Si -8.639 5.637 39.383", "Si -9.575 0.790 41.848", "Si -0.887 2.438 41.172", "Ni -10.358 5.487 42.824", "Ni -2.125 1.028 37.770", "Ni -1.941 3.703 37.853", "Ni -1.730 0.443 40.235", "Ni -2.033 1.041 42.738", "Ni -2.005 4.398 40.326", "Si -2.795 5.718 38.591", "Si -11.501 4.067 39.284", "Si -0.919 5.782 41.898", "Si -3.840 0.777 41.163", "Ni -1.713 3.800 42.814", "Ni -7.464 3.814 45.293", "Ni -7.786 4.390 47.808", "Ni -7.794 1.055 45.343", "Si -8.577 2.417 43.698", "Si -5.700 0.740 44.382", "Si -6.674 2.449 46.929", "Si -9.563 4.119 46.232", "Ni -7.463 0.479 47.875", "Ni -7.437 3.799 50.319", "Ni -7.768 4.382 52.898", "Ni -7.783 1.064 50.391", "Si -8.573 2.413 48.751", "Si -5.677 0.742 49.481", "Si -6.653 2.451 52.013", "Si -9.540 4.118 51.316", "Ni -7.439 0.478 52.964", "Ni -4.585 5.473 45.274", "Ni -4.897 6.058 47.807", "Ni -4.909 2.718 45.343", "Si -5.702 4.075 43.689", "Si -2.815 2.404 44.383", "Si -3.788 4.118 46.926", "Si -6.676 5.789 46.233", "Ni -4.573 2.146 47.872", "Ni -4.551 5.466 50.322", "Ni -4.881 6.049 52.898", "Ni -4.896 2.730 50.392", "Si -5.680 4.082 48.750", "Si -2.791 2.407 49.480", "Si -3.766 4.118 52.013", "Si -6.653 5.785 51.316", "Ni -4.552 2.145 52.964", "Ni -10.353 2.145 45.269", "Ni -10.675 2.726 47.807", "Ni -10.682 6.054 45.342", "Si -11.479 0.750 43.695", "Si -8.580 5.744 44.388", "Si -9.564 0.788 46.923", "Si -0.903 2.451 46.230", "Ni -10.344 5.482 47.873", "Ni -10.327 2.132 50.323", "Ni -10.656 2.715 52.898", "Ni -10.672 6.063 50.393", "Si -11.454 0.747 48.748", "Si -8.565 5.744 49.483", "Si -9.540 0.784 52.013", "Si -0.879 2.451 51.316", "Ni -10.326 5.479 52.964", "Ni -1.695 0.476 45.282", "Ni -2.011 1.056 47.808", "Ni -2.027 4.385 45.340", "Si -2.826 5.742 43.694", "Si -11.479 4.078 44.390", "Si -0.899 5.781 46.923", "Si -3.791 0.783 46.229", "Ni -1.688 3.809 47.875", "Ni -1.664 0.464 50.320", "Ni -1.994 1.048 52.898", "Ni -2.011 4.396 50.393", "Si -2.793 5.747 48.748", "Si -11.454 4.077 49.478", "Si -0.879 5.785 52.013", "Si -3.766 0.784 51.316", "Ni -1.665 3.812 52.964", "Cl -1.131 1.344 35.811"]}, "notes_on_the_results": {"warnings": ["At the interface r²SCAN puts Cl 0.66 eV lower in place of Si, so the main values aren't those of its lowest site.", "On one or more of the main sites, an atom beside Cl bonds to one beside its copy in the next cell. A lone dopant may not be able to take that form, so any values at the lower density are the better guide.", "Inside NiSi, r²SCAN puts Cl 2.10 eV lower in place of Si, so the main value from there isn't counted from its lowest site."]}, "run_times": ["r²SCAN relaxation in our DFT code, 58 runs (226 to 227 atoms): 279 to 1,499 s each on 16 vCPUs (AMD EPYC, Intel Xeon).", "search of the dopant's sites with the learned potential PET-MAD (226 atoms): 1,133 s on 16 vCPUs (AMD EPYC).", "r²SCAN single point in our DFT code, 25 runs (2 to 227 atoms): 3 to 1,143 s each on 16 vCPUs (AMD EPYC).", "r²SCAN relaxation in our DFT code, 8 runs (227 to 453 atoms): 507 to 2,846 s each on 32 vCPUs (AMD EPYC).", "run in our DFT code that needed a larger machine (227 atoms): 405 s on 16 vCPUs (AMD EPYC).", "r²SCAN single point in our DFT code, 5 runs (227 to 453 atoms): 293 to 934 s each on 32 vCPUs (AMD EPYC).", "HSE06 single point in our DFT code, 6 runs (226 to 227 atoms): 446 to 600 s each on 32 vCPUs (AMD EPYC).", "HSE06 single point in our DFT code, 7 runs (2 to 227 atoms): 7 to 401 s each on 16 vCPUs (AMD EPYC).", "r²SCAN band edges of a bulk crystal in our DFT code, 2 runs (2 atoms): 5 s each on 16 vCPUs (AMD EPYC).", "HSE06 band edges of a bulk crystal in our DFT code (2 atoms): 7 s on 16 vCPUs (AMD EPYC)."]}